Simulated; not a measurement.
{"formula": "Sr2Ir3AgSn4", "space_group": "P-4m2", "property": "Bader charges", "method": {"name": "r²SCAN, with Bader's analysis of the density", "program": "our DFT code", "known_error": "In our tests on over 100 crystals, our DFT code's and VASP's mean charges of an element differed by 0.01 e in the median, and by about 0.3 e at most, in perchlorates, where our DFT code's match a calculation with all the electrons."}, "notes": ["Sites are numbered by element in the order of the structure's list, and are given only where an element's atoms differ by 0.05 e or more.", "A Bader charge is not an oxidation state: in a salt it's usually smaller, and in an alloy it also counts how the atoms share the space.", "Our own script averages the atoms' charges, and gives any maximum of the density on a bond between two like atoms of a non-metal or metalloid to those atoms.", "Electrons between the atoms, as in an electride, count as an atom's unless the density has a maximum there.", "The values leave out spin–orbit coupling."], "structure": {"cell": {"a": 4.621, "c": 10.761}, "sites": [["Sr", "2g", 0, 0.5, 0.25], ["Ir", "1a", 0, 0, 0], ["Ir", "2g", 0, 0.5, 0.6257], ["Ag", "1b", 0.5, 0.5, 0], ["Sn", "1c", 0.5, 0.5, 0.5], ["Sn", "1d", 0, 0, 0.5], ["Sn", "2g", 0, 0.5, 0.8686]], "relaxed_in": "r²SCAN", "starting_structure": "a calculated one from the Alexandria database"}, "values": {"mean_charges_e": {"Sr": 1.43, "Ir": -1.37, "Ag": -0.34, "Sn": 0.4}, "charges_of_unlike_sites_e": {"Ir1": -1.17, "Ir2": -1.48, "Sn1": 0.52, "Sn2": 0.52, "Sn3": 0.28}, "mean_basin_volumes_Å3": {"Sr": 19.0, "Ir": 27.9, "Ag": 21.4, "Sn": 21.6}}, "ground_state": {"method": "r²SCAN", "program": "our DFT code", "energy_above_hull_meV_per_atom": 45, "magnetic_order": "none"}, "run_times": {"this_property": ["Our DFT code, r²SCAN single point with Bader charges (10 atoms, 384 k-points): 43 s on 4 vCPUs (AMD EPYC)."]}}